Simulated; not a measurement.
{"formula": "Au2SbS2", "space_group": "C2/m", "property": "Mössbauer parameters", "of": {"nucleus": "121Sb"}, "method": {"name": "r²SCAN+rVV10", "program": "dft", "known_error": "In our tests its isomer shifts missed 16 measured ones by 0.5 mm/s on average, and its quadrupole couplings missed 83 measured ones of various elements, three of them Sb's, by 10% in the median."}, "notes": ["The parameters are for atoms at rest. Velocities are for the γ ray of 37.13 keV. The coupling is eQVzz, for the ground level's tabulated quadrupole moment Q of −543 mb (Stone, IAEA, INDC(NDS)-0833, 2021).", "The isomer shift is against InSb, from the density at the nucleus by a straight line that is fitted to the measured shifts of 16 sites. In our tests that line put InSb itself at +0.47 mm/s, and not at zero. How well it ranks similar crystals hasn't been tested.", "Spin–orbit coupling is left out, which can move the gradients at and beside Au and Sb. In our tests it moved some heavy elements' by next to nothing, and Bi's in Bi₂Se₃ by over half.", "The remaining notes are on the crystal's structure and ground state.", "Without spin–orbit coupling, a narrow gap in r²SCAN+rVV10 of a compound of Sb, Te, Hg or Tl can be too wide as well as too narrow."], "values": {"sites": {"Sb": {"isomer_shift_mm_per_s": -4.03, "quadrupole_coupling_mm_per_s": 15.77, "Vzz_1e21_V_per_m2": -36.0, "asymmetry": 0.3, "Vzz_axis": "at 76° to its shortest bond (to S)"}}}, "structure": {"cell": {"a": 6.506, "b": 14.528, "c": 5.139, "beta": 94.18}, "sites": [["Au", "4e", 0.25, 0.25, 0], ["Au", "4h", 0, 0.1323, 0.5], ["Sb", "4i", 0.2101, 0, 0.9407], ["S", "8j", 0.2046, 0.3746, 0.7256]], "relaxed_in": "r²SCAN+rVV10", "starting_structure": "a calculated one, made by putting other elements into a structure from the Materials Project or the Crystallography Open Database and relaxing it with the learned potential PET-OMat"}, "ground_state": {"method": "r²SCAN+rVV10", "program": "dft", "energy_above_hull_meV_per_atom": 34, "magnetic_order": "none"}, "notes_on_the_results": {"notes": ["By Löwdin's projections, Sb's valence shell holds 1.83 s and 2.74 p electrons, of which the p orbital along the axis of Vzz holds 1.13 electrons, and the two across it 0.81 each on average. These counts move charge from anions to cations, so they compare only between sites with like neighbours, and to about 0.03 electron. In our tests such counts followed large changes of a gradient, but not always those of about 10%. In a few test crystals an s electron was worth about −19 mm/s of shift, and a p electron +1."]}, "run_times": {"this_property": ["r²SCAN+rVV10 single point with electric field gradients (10 atoms, 162 k-points): 10 s on 16 vCPUs (AMD EPYC).", "r²SCAN+rVV10 single point (10 atoms, 162 k-points): 16 s on 16 vCPUs (AMD EPYC).", "Together these used 6.9 vCPU-minutes."]}}